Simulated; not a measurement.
{"formula": "Sc6Zn2CN", "space_group": "Fm-3m", "property": "relaxed structure and formation energy", "method": {"name": "r²SCAN", "program": "dft", "known_error": "On alloys and other crystals with few anions or none in our tests, it missed measured formation enthalpies by 0.05 eV per atom and volumes by 1.5% on average. Its competing phases and elements may have used any of our builds. Put on one zero, their energies agreed within 0.13 meV per atom in nine of ten, but about one magnetic run in fifty ended in another state."}, "notes": ["A learned potential took the relaxation's first steps, and DFT finished it. No distortion of lower symmetry was looked for, except any that an order of spins or orbitals brings, so the crystal may be unstable against one.", "The hull is built from a list of measured and predicted phases of these elements, in the same method. Most of those were relaxed by a learned potential and then loosely by DFT, which in a few left the potential's cell as it was.", "In our tests the cohesive energies of 22 transition metals missed by 0.4 eV per atom on average, and a compound carries its elements' errors in proportion.", "The states at the Fermi level are averaged over about 0.1 eV.", "Our list of phases has no other structure of this formula, so none was compared."], "caution": "Some of these results are doubtful; see the notes after them.", "values": {"formation_energy_eV_per_atom": -0.806, "energy_above_hull_meV_per_atom": 13, "cohesive_energy_eV_per_atom": 4.76, "band_gap_eV": 0.0, "states_at_fermi_level_per_eV_per_atom": 0.77, "unenhanced_sommerfeld_coefficient_mJ_per_K2_per_mol_of_atoms": 1.81, "density_g_per_cm3": 4.04, "volume_Å3_per_atom": 17.52, "magnetic_order": "ferromagnetic", "kind_of_order_is_decided_in_this_method": false, "net_moment_μB_per_formula_unit": 0.99, "dimensions_of_bonding": 3, "is_polar": false, "nearest_neighbours_Å": {"Sc–N": 2.22, "Sc–C": 2.23, "Sc–Zn": 3.14}, "neighbours": {"Sc": "1 N at 2.22 Å, 1 C at 2.23 Å (N–Sc–C 180°), 8 Sc (4 at 3.13 and 4 at 3.15 Å) and 4 Zn at 3.14 Å", "Zn": "12 Sc at 3.14 Å [cuboctahedron]", "C": "6 Sc at 2.23 Å [CSc₆ octahedron]", "N": "6 Sc at 2.22 Å [NSc₆ octahedron]"}, "lowest_mixture_of_other_formulas": [{"formula": "Sc3ZnC", "space_group": "Imma", "share_of_atoms": 0.5, "formation_energy_eV_per_atom": -0.528, "structure_is_from": "OQMD"}, {"formula": "Sc3ZnN", "space_group": "R-3c", "share_of_atoms": 0.5, "formation_energy_eV_per_atom": -1.109, "structure_is_from": "OQMD"}], "energy_above_that_mixture_meV_per_atom": 13}, "structure": {"cell": {"a": 8.882}, "sites": [["Sc", "24e", 0.2506, 0, 0], ["Zn", "8c", 0.25, 0.25, 0.25], ["C", "4a", 0, 0, 0], ["N", "4b", 0.5, 0.5, 0.5]], "relaxed_in": "r²SCAN", "before_relaxation": {"source": "a calculated one from the Alexandria database", "space_group": "Fm-3m", "cell": {"a": 8.922}, "sites": [["Sc", "24e", 0.2505, 0, 0], ["Zn", "8c", 0.25, 0.25, 0.25], ["C", "4a", 0, 0, 0], ["N", "4b", 0.5, 0.5, 0.5]]}}, "notes_on_the_results": {"notes": ["The formation energy is relative to hcp Sc (ferromagnetic in r²SCAN, unlike the real metal; the moments lower that metal by about 40 meV per Sc atom), hcp Zn, graphite and N₂ molecules.", "The relaxed crystal is itself among the listed phases, one from Alexandria.", "The magnetic order is undecided, since the lowest states are too close to rank with confidence. DFT often gives a metal weak moments that the real one lacks, so this one's may not be real."]}, "run_times": {"relaxation_and_ground_state": ["The learned potential PET-MAD, first guess at the structure, which DFT may not use (10 atoms): 15 s on 4 vCPUs (AMD EPYC).", "r²SCAN single point, 9 runs (10 atoms): from 8 s (7×7×7 k-mesh, light settings) to 36 s (7×7×7 k-mesh, spin-polarised, light settings) on 4 vCPUs (AMD EPYC), summing to 2.2 min.", "r²SCAN single point, 3 runs (20 atoms, spin-polarised, light settings): from 12 s (216 k-points) to 17 s (256 k-points) on 16 vCPUs (AMD EPYC), summing to 43 s.", "r²SCAN relaxation (10 atoms, 6×6×6 k-mesh, spin-polarised, 5 steps): 11 s on 16 vCPUs (AMD EPYC).", "r²SCAN single point with band energies (10 atoms, 8×8×8 k-mesh, bands at 68 k-points, spin-polarised): 10 s on 16 vCPUs (AMD EPYC).", "Together these used 27 vCPU-minutes."]}}